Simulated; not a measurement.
{"formula": "Cu3Al", "space_group": "Fm-3m", "property": "dilute substitutional solute", "of": {"solute": "Ga"}, "method": {"name": "r²SCAN supercell, relaxed in a fixed cell and corrected for its strain", "program": "dft", "known_error": "In pure non-magnetic metals, plain r²SCAN missed 22 measured heats of solution by 0.13 eV on average and up to 0.5, 32 changes of volume by 0.6 Å³ and up to 3.8, with transition metals' the worst, and 18 bindings with a vacancy by 0.07 eV and up to 0.2, and all three heats at saturation were 0.3 to 0.7 eV too high; no compound was checked."}, "notes": ["One atom of Ga took the place of one of Al or Cu in a supercell of 64 atoms that repeats every 10.0 Å, and the atoms were relaxed in the fixed cell. Each of three unlike sites was calculated.", "No site between the atoms was calculated. Each relaxation kept its starting symmetry, so a lower form with less would have been missed. Zero-point motion and the entropy of vibrations are left out.", "An element's sites are numbered in the order in which the structure lists them.", "The remaining notes are on the crystal's structure and ground state.", "A real form can lie above another if it is made at high pressure or temperature. DFT can also misrank two forms, as r²SCAN puts rutile above anatase, and hcp Co above bcc."], "values": {"replaces": "Al", "heat_of_solution_from_its_element_eV": -0.22, "chemical_potential_of_the_replaced_atom_for_that_heat_from_its_element_eV": -0.61, "heat_of_solution_at_saturation_eV": 0.03, "change_of_volume_Å3_per_solute_atom": 0.4}, "structure": {"cell": {"a": 5.782}, "sites": [["Cu", "4a", 0, 0, 0], ["Cu", "8c", 0.25, 0.25, 0.25], ["Al", "4b", 0.5, 0.5, 0.5]], "relaxed_in": "r²SCAN", "starting_structure": "a calculated one from the Materials Project"}, "ground_state": {"method": "r²SCAN", "program": "dft", "energy_above_hull_meV_per_atom": 17, "magnetic_order": "none"}, "notes_on_the_results": {"notes": ["Its heat of solution on Al is −0.22 eV, counted from α-Ga (space group Cmce), so dissolving it gives off heat. That is for the growth of the host that favours the solute most, with a chemical potential, counted from the element at 0 K, of −0.61 eV for Al, in equilibrium with solid Cu₁₀Al₃ (structure by analogy). It would be −0.04 eV on Cu1 and 0.32 eV on Cu2, in the growth that favours each. At saturation the heat on Al is 0.03 eV, with chemical potentials, counted from the elements at 0 K, of −0.25 eV for Ga and −0.61 eV for Al, in equilibrium with solid Cu₁₀Al₃ (structure by analogy) and solid Cu₉Ga₄ from the Materials Project. That heat depends on how stable solid Cu₁₀Al₃ really is, for which only a predicted structure was used. The higher that is, the less dissolves.", "Relaxing moves the nearest atoms: 14 Cu by 0.01 Å outwards on average. By the cell's stress and the host's bulk modulus, each atom of Ga would swell the crystal by 0.4 Å³, or 3% of a mean atom's volume. No moment was put on the solute.", "The remaining notes are on the crystal's structure and ground state.", "The crystal lies 17 meV per atom above another structure of this formula, one from the Materials Project in space group Pmmn."]}, "run_times": {"this_property": ["Choice of a supercell: 2 s on 16 vCPUs (Intel Xeon).", "r²SCAN single point, 3 runs (4 atoms, 3,456 k-points): 6 to 9 s each on 4 vCPUs (Intel Xeon), summing to 22 s.", "r²SCAN single point, 6 runs (64 atoms): from 32 s (3×3×3 k-mesh, spin-polarised) to 78 s (6×6×6 k-mesh) on 16 vCPUs (AMD EPYC), summing to 4.9 min.", "r²SCAN relaxation in a fixed cell, 6 runs (64 atoms, 3×3×3 k-mesh): from 18 s (3 steps) to 49 s (4 steps) on 16 vCPUs (AMD EPYC), summing to 2.8 min.", "Together these used 2.1 vCPU-hours.", "Its runs, timed or not, include those on the perfect crystal, but not any shared ones behind its elements' energies and its competing phases."]}}